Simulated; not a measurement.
{"formula": "Nb4FeGa", "space_group": "P4/mcc", "property": "magnetic ground state among collinear orders", "method": {"name": "r²SCAN", "program": "dft", "known_error": "On metals of V to Ni other than oxides and halides in our tests, it told rightly whether a magnet has a net moment or is an antiferromagnet in 82 of 96, made strong magnets' net moments 14% too large on average, and gave moments to 13 of 22 that have no magnetic order. Its competing phases and elements may have used any of our builds. Put on one zero, their energies agreed within 0.13 meV per atom in nine of ten, but about one magnetic run in fifty ended in another state."}, "notes": ["The moments are spins alone, and a site's is that within a sphere whose radius is about 0.4 of its atom's shortest bond.", "r²SCAN puts the magnetic metals Cr, Fe and Co too low in energy beside many of their compounds, so one that has been made can seem unstable, most of all where that element is among its competing phases.", "Plain r²SCAN's moments in the antiferromagnetic metals that we tested were about right where the measured ones are large, but 1 to 2 μB too high where those are about 2 μB or less. Plain r²SCAN also gives moments, small or large, to many metals that have no magnetic order."], "caution": "Some of these results are doubtful; see the notes after them.", "structure": {"cell": {"a": 6.285, "c": 5.046}, "sites": [["Nb", "8m", 0.148, 0.3339, 0], ["Fe", "2a", 0, 0, 0.25], ["Ga", "2c", 0.5, 0.5, 0.25]], "relaxed_in": "r²SCAN", "starting_structure": "a calculated one from the Alexandria database"}, "values": {"magnetic_order": "antiferromagnetic", "kind_of_order_is_decided_in_this_method": true, "net_moment_μB_per_formula_unit": 0.0, "site_moments_μB": {"Fe": [1.96, -1.96]}, "list_of_orders": [{"order": "the ground state's order (spins opposed in none of the Fe–Fe pairs at 2.52 Å and all at 6.28 Å)", "energy_meV_per_magnetic_atom": -31}, {"order": "spins opposed in none of the Fe–Fe pairs at 2.52 Å and half at 6.28 Å", "energy_meV_per_magnetic_atom": -22}, {"order": "parallel spins", "energy_meV_per_magnetic_atom": 0}, {"order": "spins opposed in half of the Fe–Fe pairs at 2.52 Å and all at 6.28 Å", "energy_meV_per_magnetic_atom": 40}, {"order": "spins opposed in all of the Fe–Fe pairs at 2.52 Å and none at 6.28 Å (1.3 μB on Fe)", "energy_meV_per_magnetic_atom": 129}]}, "ground_state": {"method": "r²SCAN", "program": "dft", "energy_above_hull_meV_per_atom": 83}, "notes_on_the_results": {"notes": ["By their coarse meshes of k-points, the list's energies can be several meV off.", "Spins are parallel out to 5.05 Å, and opposed in all of the Fe–Fe pairs at 6.28 Å and in all at 6.77 Å. The spins form alternating (110) layers, 4.4 Å apart.", "This is the lowest state found from 15 collinear starts. The list's distances and energies, per Fe, are from rougher runs with fewer k-points, on the structure relaxed from parallel spins. With the two compared states relaxed and with the full k-points, this state lies 33 meV per Fe below parallel spins. The list leaves out further states, from +44 up."]}}